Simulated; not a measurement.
{"series": "Selective deposition: PhSH [benzenethiol] on each surface", "what_changes": "the surface", "about": "These values are gathered from the members' own records, and the series may have further members that aren't given here. A pair of members is compared in the methods that have both. The methods disagree on it if two put it in opposite orders, each by more than any stated margin, and it's otherwise too close to tell if one is within that margin. Signs are counted likewise. A percentage is null where the mean size is within the margin. Agreement between methods doesn't show that they're right.", "quantities": [{"quantity": "the whole molecule's adsorption energy, in eV", "methods_and_checks": ["Plane-wave PAW DFT on slabs in the DFT code. Learned potentials proposed the structures, r²SCAN+rVV10 converged them, and any other method is a single point on those. Energies have no zero-point terms. The fastest of the searched reactions is taken for each member, by transition-state theory at 250 °C and 10 Pa, so its sort can change along the series. No rate can exceed the gas's collisions with a site. A star marks what is bound to the surface, and an amorphous face is one small patch, whose sites may not be typical. A product can fall back until its by-product leaves, or until a further step uses it up, which is assumed to take a second. An H atom that splits off an arriving molecule on a metal is assumed not to return. This method's transition states missed our check against measurements: r²SCAN+rVV10 put 18 of 19, mostly of small molecules on silicon and metals, lower against the gas than experiments do, and was off by 0.38 eV on average (76% of their mean size, or 3.7 decades in a rate at 250 °C), and rev-vdW-DF2 by 0.30 eV (59%). A second check judged r²SCAN+rVV10's mean errors by pass marks that we fixed beforehand. Its measurements are mostly of small molecules, and its desorptions mostly of weakly bound ones, near 200 K. The 55 free-energy barriers to desorption from metals were 22% off, mostly too high, which passes, but is no better than guessing one value for all (rev-vdW-DF2 was 30% off, mostly too low, and misses). Without Au and Ag r²SCAN+rVV10's error is 32%, which would miss. The 31 on bare oxides and graphite were 18% off, which passes (rev-vdW-DF2 was 29% off, and misses). The 20 prefactors of desorption were 1.5 decades off, mostly too high, which only just passes, but is no better than guessing one value for all. The 16 free-energy barriers to a first reaction on metals were 26% off, mostly too low, which misses (rev-vdW-DF2 was 26% off, mostly too low, and misses). The 14 free-energy barriers to a layer's decomposition on metals were 51% off, mostly too high, which misses, and is no better than guessing one value for all (rev-vdW-DF2 was 50% off, and misses). The worst was four times too high, in a perfect layer that left its fragments no free site, and 3 more layers gave no value. The 10 chances that a precursor reacts at a collision were 4.2 decades off, too high in 8, which misses, and is no better than guessing one value for all (rev-vdW-DF2 was 4.0 decades off, too high in 8, and misses). About half of those references are our estimates from the dose that saturates a face, whereas the calculation is for its best site. The 12 chances that H₂ or CH₄ reacts at a collision with a metal were 1.6 decades off, too high in 12, which passes (rev-vdW-DF2 was 1.0 decades off, too high in 10, and passes). The 43 full layers' densities were 27% off, which misses. On metals the outcome was right for 42 of 43 molecules that react on heating, and 18 of 27 that leave whole, which misses. Another 5 of its slowest cases hadn't ended. No rate was checked for a precursor of Mo, Ru or Hf, on a native oxide, or for any precursor on a layer. These are calculated steps on ideal slabs, and no forecast of whether or where a film grows, even where the methods agree. A rule that we built on such steps called 22 of 50 published cases of selective deposition rightly (44%), where always saying “no selectivity” gets 25."], "members": [{"member": "amorphous Al₂O₃ with 7.2 OH per nm²", "r²SCAN+rVV10": -1.07, "rev-vdW-DF2": -0.98, "optB88-vdW": -1.18, "HSE06-D3(BJ)": -1.21, "ωB97M-V": -1.13}, {"member": "amorphous HfO₂ with 6.7 OH per nm²", "r²SCAN+rVV10": -1.06, "rev-vdW-DF2": -0.89, "optB88-vdW": -1.11, "HSE06-D3(BJ)": -1.26, "ωB97M-V": -1.1}, {"member": "amorphous SiO₂ with 4.1 OH per nm²", "r²SCAN+rVV10": -0.94, "rev-vdW-DF2": -0.9, "optB88-vdW": -1.17, "HSE06-D3(BJ)": -1.11, "ωB97M-V": -0.98}, {"member": "amorphous Si₃N₄ with 4.3 NH₂ and 4.3 NH per nm²", "r²SCAN+rVV10": -0.82, "rev-vdW-DF2": -0.75, "optB88-vdW": -0.91, "HSE06-D3(BJ)": -0.97, "ωB97M-V": -0.85}, {"member": "bare Cu(111)", "r²SCAN+rVV10": -1.17, "rev-vdW-DF2": -0.87, "optB88-vdW": -0.97}, {"member": "bare Mo(110)", "r²SCAN+rVV10": -3.8, "rev-vdW-DF2": -3.43, "optB88-vdW": -3.12}, {"member": "bare Ru(0001)", "r²SCAN+rVV10": -3.65, "rev-vdW-DF2": -3.16, "optB88-vdW": -2.77}, {"member": "bare TiN(100)", "r²SCAN+rVV10": -1.2, "rev-vdW-DF2": -1.03, "optB88-vdW": -1.18}, {"member": "bare W(110)", "r²SCAN+rVV10": -3.91, "rev-vdW-DF2": -3.34, "optB88-vdW": -2.94}, {"member": "methylated amorphous SiO₂ (a model of SiOCH), with 2.8 Si–CH₃ and 1.4 OH per nm²", "r²SCAN+rVV10": -0.81, "rev-vdW-DF2": -0.78, "optB88-vdW": -1.03, "HSE06-D3(BJ)": -0.98, "ωB97M-V": -0.88}], "agreement": {"margin": 0.03, "all methods": {"on_each_member's_sign": {"agree": 10, "disagree": 0}, "on_each_pair's_order": {"agree": 33, "disagree": 7, "too_close_to_tell": 5}}, "rev-vdW-DF2 against r²SCAN+rVV10": {"on_each_member's_sign": {"agree": 10, "disagree": 0}, "on_each_pair's_order": {"agree": 37, "disagree": 2, "too_close_to_tell": 6}, "mean_difference": 0.23, "mean_absolute_difference_as_percent_of_the_mean_size": 12.5, "mean_absolute_difference_in_changes_between_members_as_percent_of_their_mean_size": 16.1}, "optB88-vdW against r²SCAN+rVV10": {"on_each_member's_sign": {"agree": 10, "disagree": 0}, "on_each_pair's_order": {"agree": 33, "disagree": 6, "too_close_to_tell": 6}, "mean_difference": 0.205, "mean_absolute_difference_as_percent_of_the_mean_size": 18.7, "mean_absolute_difference_in_changes_between_members_as_percent_of_their_mean_size": 37.2}, "HSE06-D3(BJ) against r²SCAN+rVV10": {"on_each_member's_sign": {"agree": 5, "disagree": 0}, "on_each_pair's_order": {"agree": 8, "disagree": 0, "too_close_to_tell": 2}, "mean_difference": -0.166, "mean_absolute_difference_as_percent_of_the_mean_size": 17.7, "mean_absolute_difference_in_changes_between_members_as_percent_of_their_mean_size": 18.4}, "ωB97M-V against r²SCAN+rVV10": {"on_each_member's_sign": {"agree": 5, "disagree": 0}, "on_each_pair's_order": {"agree": 8, "disagree": 0, "too_close_to_tell": 2}, "mean_difference": -0.048, "mean_absolute_difference_as_percent_of_the_mean_size": 5.1, "mean_absolute_difference_in_changes_between_members_as_percent_of_their_mean_size": 13.2}}}, {"quantity": "the energy of the fastest reaction's top, from the reactants, in eV", "methods_and_checks": ["Plane-wave PAW DFT on slabs in the DFT code. Learned potentials proposed the structures, r²SCAN+rVV10 converged them, and any other method is a single point on those. Energies have no zero-point terms. The fastest of the searched reactions is taken for each member, by transition-state theory at 250 °C and 10 Pa, so its sort can change along the series. No rate can exceed the gas's collisions with a site. A star marks what is bound to the surface, and an amorphous face is one small patch, whose sites may not be typical. A product can fall back until its by-product leaves, or until a further step uses it up, which is assumed to take a second. An H atom that splits off an arriving molecule on a metal is assumed not to return. This method's transition states missed our check against measurements: r²SCAN+rVV10 put 18 of 19, mostly of small molecules on silicon and metals, lower against the gas than experiments do, and was off by 0.38 eV on average (76% of their mean size, or 3.7 decades in a rate at 250 °C), and rev-vdW-DF2 by 0.30 eV (59%). A second check judged r²SCAN+rVV10's mean errors by pass marks that we fixed beforehand. Its measurements are mostly of small molecules, and its desorptions mostly of weakly bound ones, near 200 K. The 55 free-energy barriers to desorption from metals were 22% off, mostly too high, which passes, but is no better than guessing one value for all (rev-vdW-DF2 was 30% off, mostly too low, and misses). Without Au and Ag r²SCAN+rVV10's error is 32%, which would miss. The 31 on bare oxides and graphite were 18% off, which passes (rev-vdW-DF2 was 29% off, and misses). The 20 prefactors of desorption were 1.5 decades off, mostly too high, which only just passes, but is no better than guessing one value for all. The 16 free-energy barriers to a first reaction on metals were 26% off, mostly too low, which misses (rev-vdW-DF2 was 26% off, mostly too low, and misses). The 14 free-energy barriers to a layer's decomposition on metals were 51% off, mostly too high, which misses, and is no better than guessing one value for all (rev-vdW-DF2 was 50% off, and misses). The worst was four times too high, in a perfect layer that left its fragments no free site, and 3 more layers gave no value. The 10 chances that a precursor reacts at a collision were 4.2 decades off, too high in 8, which misses, and is no better than guessing one value for all (rev-vdW-DF2 was 4.0 decades off, too high in 8, and misses). About half of those references are our estimates from the dose that saturates a face, whereas the calculation is for its best site. The 12 chances that H₂ or CH₄ reacts at a collision with a metal were 1.6 decades off, too high in 12, which passes (rev-vdW-DF2 was 1.0 decades off, too high in 10, and passes). The 43 full layers' densities were 27% off, which misses. On metals the outcome was right for 42 of 43 molecules that react on heating, and 18 of 27 that leave whole, which misses. Another 5 of its slowest cases hadn't ended. No rate was checked for a precursor of Mo, Ru or Hf, on a native oxide, or for any precursor on a layer. These are calculated steps on ideal slabs, and no forecast of whether or where a film grows, even where the methods agree. A rule that we built on such steps called 22 of 50 published cases of selective deposition rightly (44%), where always saying “no selectivity” gets 25."], "members": [{"member": "amorphous Al₂O₃ with 7.2 OH per nm²", "note": "OH* + PhSH → SPh* + H₂O. In r²SCAN+rVV10 its products lie 0.32 eV above that top, which can matter more to its rate.", "r²SCAN+rVV10": -0.31, "rev-vdW-DF2": -0.19, "optB88-vdW": -0.32, "HSE06-D3(BJ)": -0.41, "ωB97M-V": -0.29}, {"member": "amorphous HfO₂ with 6.7 OH per nm²", "note": "OH* + PhSH → SPh* + H₂O. In r²SCAN+rVV10 its products lie 0.48 eV above that top, which can matter more to its rate.", "r²SCAN+rVV10": -0.61, "rev-vdW-DF2": -0.43, "optB88-vdW": -0.58, "HSE06-D3(BJ)": -0.76, "ωB97M-V": -0.43}, {"member": "amorphous SiO₂ with 4.1 OH per nm²", "note": "OH* + PhSH → SPh* + H₂O. Another reaction is quicker, but mostly turns back (PhSH → SPh* + H*, by S–H scission, opening one of the face's Si–O bonds).", "r²SCAN+rVV10": 0.89, "rev-vdW-DF2": 0.91, "optB88-vdW": 0.76, "HSE06-D3(BJ)": 0.76, "ωB97M-V": 0.98}, {"member": "amorphous Si₃N₄ with 4.3 NH₂ and 4.3 NH per nm²", "note": "NH₂* + PhSH → SPh* + NH₃. Another proposed path, which might be lower, came to nothing in DFT. Another reaction is quicker, but mostly turns back (PhSH → SPh* + H*, by S–H scission, opening one of the face's Si–N bonds).", "r²SCAN+rVV10": 0.15, "rev-vdW-DF2": 0.13, "optB88-vdW": 0.04, "HSE06-D3(BJ)": 0.01, "ωB97M-V": 0.14}, {"member": "bare Cu(111)", "note": "PhSH → SPh* + H*, by S–H scission.", "r²SCAN+rVV10": -0.84, "rev-vdW-DF2": -0.39, "optB88-vdW": -0.35}, {"member": "bare Mo(110)", "note": "PhSH → SPh* + H*, by S–H scission. A path with no barrier was found."}, {"member": "bare Ru(0001)", "note": "PhSH → SPh* + H*, by S–H scission. Its saddle is very loose, or another motion's.", "r²SCAN+rVV10": -3.39, "rev-vdW-DF2": -3.0, "optB88-vdW": -2.71}, {"member": "bare TiN(100)", "note": "PhSH → SPh* + H*, by S–H scission, on the face's metal atoms.", "r²SCAN+rVV10": -0.88, "rev-vdW-DF2": -0.64, "optB88-vdW": -0.79}, {"member": "bare W(110)", "note": "PhSH → SPh* + H*, by S–H scission. A path with no barrier was found."}, {"member": "methylated amorphous SiO₂ (a model of SiOCH), with 2.8 Si–CH₃ and 1.4 OH per nm²", "note": "OH* + PhSH → SPh* + H₂O.", "r²SCAN+rVV10": 1.0, "rev-vdW-DF2": 0.97, "optB88-vdW": 0.9, "HSE06-D3(BJ)": 0.92, "ωB97M-V": 1.09}], "agreement": {"margin": 0.03, "all methods": {"on_each_member's_sign": {"agree": 7, "disagree": 0, "too_close_to_tell": 1}, "on_each_pair's_order": {"agree": 26, "disagree": 1, "too_close_to_tell": 1}}, "rev-vdW-DF2 against r²SCAN+rVV10": {"on_each_member's_sign": {"agree": 8, "disagree": 0}, "on_each_pair's_order": {"agree": 27, "disagree": 1}, "mean_difference": 0.169, "mean_absolute_difference_as_percent_of_the_mean_size": 18.0, "mean_absolute_difference_in_changes_between_members_as_percent_of_their_mean_size": 14.3}, "optB88-vdW against r²SCAN+rVV10": {"on_each_member's_sign": {"agree": 8, "disagree": 0}, "on_each_pair's_order": {"agree": 26, "disagree": 1, "too_close_to_tell": 1}, "mean_difference": 0.118, "mean_absolute_difference_as_percent_of_the_mean_size": 20.3, "mean_absolute_difference_in_changes_between_members_as_percent_of_their_mean_size": 21.7}, "HSE06-D3(BJ) against r²SCAN+rVV10": {"on_each_member's_sign": {"agree": 4, "disagree": 0, "too_close_to_tell": 1}, "on_each_pair's_order": {"agree": 10, "disagree": 0}, "mean_difference": -0.12, "mean_absolute_difference_as_percent_of_the_mean_size": 20.3, "mean_absolute_difference_in_changes_between_members_as_percent_of_their_mean_size": 4.1}, "ωB97M-V against r²SCAN+rVV10": {"on_each_member's_sign": {"agree": 5, "disagree": 0}, "on_each_pair's_order": {"agree": 10, "disagree": 0}, "mean_difference": 0.074, "mean_absolute_difference_as_percent_of_the_mean_size": 13.2, "mean_absolute_difference_in_changes_between_members_as_percent_of_their_mean_size": 10.2}}}, {"quantity": "the fastest reaction's barrier from the bound molecule, in eV", "methods_and_checks": ["Plane-wave PAW DFT on slabs in the DFT code. Learned potentials proposed the structures, r²SCAN+rVV10 converged them, and any other method is a single point on those. Energies have no zero-point terms. The fastest of the searched reactions is taken for each member, by transition-state theory at 250 °C and 10 Pa, so its sort can change along the series. No rate can exceed the gas's collisions with a site. A star marks what is bound to the surface, and an amorphous face is one small patch, whose sites may not be typical. A product can fall back until its by-product leaves, or until a further step uses it up, which is assumed to take a second. An H atom that splits off an arriving molecule on a metal is assumed not to return. This method's transition states missed our check against measurements: r²SCAN+rVV10 put 18 of 19, mostly of small molecules on silicon and metals, lower against the gas than experiments do, and was off by 0.38 eV on average (76% of their mean size, or 3.7 decades in a rate at 250 °C), and rev-vdW-DF2 by 0.30 eV (59%). A second check judged r²SCAN+rVV10's mean errors by pass marks that we fixed beforehand. Its measurements are mostly of small molecules, and its desorptions mostly of weakly bound ones, near 200 K. The 55 free-energy barriers to desorption from metals were 22% off, mostly too high, which passes, but is no better than guessing one value for all (rev-vdW-DF2 was 30% off, mostly too low, and misses). Without Au and Ag r²SCAN+rVV10's error is 32%, which would miss. The 31 on bare oxides and graphite were 18% off, which passes (rev-vdW-DF2 was 29% off, and misses). The 20 prefactors of desorption were 1.5 decades off, mostly too high, which only just passes, but is no better than guessing one value for all. The 16 free-energy barriers to a first reaction on metals were 26% off, mostly too low, which misses (rev-vdW-DF2 was 26% off, mostly too low, and misses). The 14 free-energy barriers to a layer's decomposition on metals were 51% off, mostly too high, which misses, and is no better than guessing one value for all (rev-vdW-DF2 was 50% off, and misses). The worst was four times too high, in a perfect layer that left its fragments no free site, and 3 more layers gave no value. The 10 chances that a precursor reacts at a collision were 4.2 decades off, too high in 8, which misses, and is no better than guessing one value for all (rev-vdW-DF2 was 4.0 decades off, too high in 8, and misses). About half of those references are our estimates from the dose that saturates a face, whereas the calculation is for its best site. The 12 chances that H₂ or CH₄ reacts at a collision with a metal were 1.6 decades off, too high in 12, which passes (rev-vdW-DF2 was 1.0 decades off, too high in 10, and passes). The 43 full layers' densities were 27% off, which misses. On metals the outcome was right for 42 of 43 molecules that react on heating, and 18 of 27 that leave whole, which misses. Another 5 of its slowest cases hadn't ended. No rate was checked for a precursor of Mo, Ru or Hf, on a native oxide, or for any precursor on a layer. These are calculated steps on ideal slabs, and no forecast of whether or where a film grows, even where the methods agree. A rule that we built on such steps called 22 of 50 published cases of selective deposition rightly (44%), where always saying “no selectivity” gets 25."], "members": [{"member": "amorphous Al₂O₃ with 7.2 OH per nm²", "note": "OH* + PhSH → SPh* + H₂O. In r²SCAN+rVV10 its products lie 0.32 eV above that top, which can matter more to its rate.", "r²SCAN+rVV10": 0.76, "rev-vdW-DF2": 0.79, "optB88-vdW": 0.86, "HSE06-D3(BJ)": 0.8, "ωB97M-V": 0.84}, {"member": "amorphous HfO₂ with 6.7 OH per nm²", "note": "OH* + PhSH → SPh* + H₂O. In r²SCAN+rVV10 its products lie 0.48 eV above that top, which can matter more to its rate.", "r²SCAN+rVV10": 0.44, "rev-vdW-DF2": 0.46, "optB88-vdW": 0.54, "HSE06-D3(BJ)": 0.5, "ωB97M-V": 0.66}, {"member": "amorphous SiO₂ with 4.1 OH per nm²", "note": "OH* + PhSH → SPh* + H₂O. Another reaction is quicker, but mostly turns back (PhSH → SPh* + H*, by S–H scission, opening one of the face's Si–O bonds).", "r²SCAN+rVV10": 1.83, "rev-vdW-DF2": 1.8, "optB88-vdW": 1.93, "HSE06-D3(BJ)": 1.87, "ωB97M-V": 1.96}, {"member": "amorphous Si₃N₄ with 4.3 NH₂ and 4.3 NH per nm²", "note": "NH₂* + PhSH → SPh* + NH₃. Another proposed path, which might be lower, came to nothing in DFT. Another reaction is quicker, but mostly turns back (PhSH → SPh* + H*, by S–H scission, opening one of the face's Si–N bonds).", "r²SCAN+rVV10": 0.97, "rev-vdW-DF2": 0.89, "optB88-vdW": 0.95, "HSE06-D3(BJ)": 0.98, "ωB97M-V": 0.99}, {"member": "bare Cu(111)", "note": "PhSH → SPh* + H*, by S–H scission.", "r²SCAN+rVV10": 0.33, "rev-vdW-DF2": 0.49, "optB88-vdW": 0.62}, {"member": "bare Ru(0001)", "note": "PhSH → SPh* + H*, by S–H scission. Its saddle is very loose, or another motion's.", "r²SCAN+rVV10": 0.26, "rev-vdW-DF2": 0.16, "optB88-vdW": 0.06}, {"member": "bare TiN(100)", "note": "PhSH → SPh* + H*, by S–H scission, on the face's metal atoms.", "r²SCAN+rVV10": 0.32, "rev-vdW-DF2": 0.39, "optB88-vdW": 0.39}, {"member": "methylated amorphous SiO₂ (a model of SiOCH), with 2.8 Si–CH₃ and 1.4 OH per nm²", "note": "OH* + PhSH → SPh* + H₂O.", "r²SCAN+rVV10": 1.81, "rev-vdW-DF2": 1.75, "optB88-vdW": 1.92, "HSE06-D3(BJ)": 1.9, "ωB97M-V": 1.97}], "agreement": {"margin": 0.03, "all methods": {"on_each_member's_sign": {"agree": 8, "disagree": 0}, "on_each_pair's_order": {"agree": 25, "disagree": 1, "too_close_to_tell": 2}}, "rev-vdW-DF2 against r²SCAN+rVV10": {"on_each_member's_sign": {"agree": 8, "disagree": 0}, "on_each_pair's_order": {"agree": 25, "disagree": 0, "too_close_to_tell": 3}, "mean_difference": 0.00125, "mean_absolute_difference_as_percent_of_the_mean_size": 8.2, "mean_absolute_difference_in_changes_between_members_as_percent_of_their_mean_size": 14.0}, "optB88-vdW against r²SCAN+rVV10": {"on_each_member's_sign": {"agree": 8, "disagree": 0}, "on_each_pair's_order": {"agree": 25, "disagree": 1, "too_close_to_tell": 2}, "mean_difference": 0.0687, "mean_absolute_difference_as_percent_of_the_mean_size": 14.7, "mean_absolute_difference_in_changes_between_members_as_percent_of_their_mean_size": 20.2}, "HSE06-D3(BJ) against r²SCAN+rVV10": {"on_each_member's_sign": {"agree": 5, "disagree": 0}, "on_each_pair's_order": {"agree": 9, "disagree": 0, "too_close_to_tell": 1}, "mean_difference": 0.048, "mean_absolute_difference_as_percent_of_the_mean_size": 4.1, "mean_absolute_difference_in_changes_between_members_as_percent_of_their_mean_size": 4.7}, "ωB97M-V against r²SCAN+rVV10": {"on_each_member's_sign": {"agree": 5, "disagree": 0}, "on_each_pair's_order": {"agree": 9, "disagree": 0, "too_close_to_tell": 1}, "mean_difference": 0.122, "mean_absolute_difference_as_percent_of_the_mean_size": 10.5, "mean_absolute_difference_in_changes_between_members_as_percent_of_their_mean_size": 12.5}}}, {"quantity": "the fastest reaction's effective free-energy barrier G at 250 °C and 10 Pa, in eV, such that its rate for a site is (kT/h) exp(−G/kT)", "methods_and_checks": ["Plane-wave PAW DFT on slabs in the DFT code. Learned potentials proposed the structures, r²SCAN+rVV10 converged them, and any other method is a single point on those. Energies have no zero-point terms. The fastest of the searched reactions is taken for each member, by transition-state theory at 250 °C and 10 Pa, so its sort can change along the series. No rate can exceed the gas's collisions with a site. A star marks what is bound to the surface, and an amorphous face is one small patch, whose sites may not be typical. A product can fall back until its by-product leaves, or until a further step uses it up, which is assumed to take a second. An H atom that splits off an arriving molecule on a metal is assumed not to return. This method's transition states missed our check against measurements: r²SCAN+rVV10 put 18 of 19, mostly of small molecules on silicon and metals, lower against the gas than experiments do, and was off by 0.38 eV on average (76% of their mean size, or 3.7 decades in a rate at 250 °C), and rev-vdW-DF2 by 0.30 eV (59%). A second check judged r²SCAN+rVV10's mean errors by pass marks that we fixed beforehand. Its measurements are mostly of small molecules, and its desorptions mostly of weakly bound ones, near 200 K. The 55 free-energy barriers to desorption from metals were 22% off, mostly too high, which passes, but is no better than guessing one value for all (rev-vdW-DF2 was 30% off, mostly too low, and misses). Without Au and Ag r²SCAN+rVV10's error is 32%, which would miss. The 31 on bare oxides and graphite were 18% off, which passes (rev-vdW-DF2 was 29% off, and misses). The 20 prefactors of desorption were 1.5 decades off, mostly too high, which only just passes, but is no better than guessing one value for all. The 16 free-energy barriers to a first reaction on metals were 26% off, mostly too low, which misses (rev-vdW-DF2 was 26% off, mostly too low, and misses). The 14 free-energy barriers to a layer's decomposition on metals were 51% off, mostly too high, which misses, and is no better than guessing one value for all (rev-vdW-DF2 was 50% off, and misses). The worst was four times too high, in a perfect layer that left its fragments no free site, and 3 more layers gave no value. The 10 chances that a precursor reacts at a collision were 4.2 decades off, too high in 8, which misses, and is no better than guessing one value for all (rev-vdW-DF2 was 4.0 decades off, too high in 8, and misses). About half of those references are our estimates from the dose that saturates a face, whereas the calculation is for its best site. The 12 chances that H₂ or CH₄ reacts at a collision with a metal were 1.6 decades off, too high in 12, which passes (rev-vdW-DF2 was 1.0 decades off, too high in 10, and passes). The 43 full layers' densities were 27% off, which misses. On metals the outcome was right for 42 of 43 molecules that react on heating, and 18 of 27 that leave whole, which misses. Another 5 of its slowest cases hadn't ended. No rate was checked for a precursor of Mo, Ru or Hf, on a native oxide, or for any precursor on a layer. These are calculated steps on ideal slabs, and no forecast of whether or where a film grows, even where the methods agree. A rule that we built on such steps called 22 of 50 published cases of selective deposition rightly (44%), where always saying “no selectivity” gets 25."], "members": [{"member": "amorphous Al₂O₃ with 7.2 OH per nm²", "note": "OH* + PhSH → SPh* + H₂O. In r²SCAN+rVV10 its products lie 0.32 eV above that top, which can matter more to its rate. In r²SCAN+rVV10 that rate is 10^-0.4 s⁻¹.", "rev-vdW-DF2": 1.51, "optB88-vdW": 1.38, "HSE06-D3(BJ)": 1.3, "ωB97M-V": 1.41}, {"member": "amorphous HfO₂ with 6.7 OH per nm²", "note": "OH* + PhSH → SPh* + H₂O. In r²SCAN+rVV10 its products lie 0.48 eV above that top, which can matter more to its rate. In r²SCAN+rVV10 that rate is 10^3.4 s⁻¹.", "r²SCAN+rVV10": 1.0, "rev-vdW-DF2": 1.11, "optB88-vdW": 0.99, "HSE06-D3(BJ)": 0.9, "ωB97M-V": 1.04}, {"member": "amorphous SiO₂ with 4.1 OH per nm²", "note": "OH* + PhSH → SPh* + H₂O. Another reaction is quicker, but mostly turns back (PhSH → SPh* + H*, by S–H scission, opening one of the face's Si–O bonds). In r²SCAN+rVV10 that rate is 10^-11.4 s⁻¹.", "r²SCAN+rVV10": 2.54, "rev-vdW-DF2": 2.56, "optB88-vdW": 2.41, "HSE06-D3(BJ)": 2.42, "ωB97M-V": 2.63}, {"member": "amorphous Si₃N₄ with 4.3 NH₂ and 4.3 NH per nm²", "note": "NH₂* + PhSH → SPh* + NH₃. Another proposed path, which might be lower, came to nothing in DFT. Another reaction is quicker, but mostly turns back (PhSH → SPh* + H*, by S–H scission, opening one of the face's Si–N bonds). In r²SCAN+rVV10 that rate is 10^-4.2 s⁻¹.", "r²SCAN+rVV10": 1.79, "rev-vdW-DF2": 1.77, "optB88-vdW": 1.67, "HSE06-D3(BJ)": 1.64, "ωB97M-V": 1.77}, {"member": "bare Cu(111)", "note": "PhSH → SPh* + H*, by S–H scission. In r²SCAN+rVV10 that rate is 10^4.3 s⁻¹.", "r²SCAN+rVV10": 0.9, "rev-vdW-DF2": 0.94, "optB88-vdW": 0.96}, {"member": "bare Mo(110)", "note": "PhSH → SPh* + H*, by S–H scission. A path with no barrier was found. In r²SCAN+rVV10 that rate is 10^4.3 s⁻¹. Even unreacted, the molecule stays bound for over a second.", "r²SCAN+rVV10": 0.9, "rev-vdW-DF2": 0.9, "optB88-vdW": 0.9}, {"member": "bare Ru(0001)", "note": "PhSH → SPh* + H*, by S–H scission. Its saddle is very loose, or another motion's. In r²SCAN+rVV10 that rate is 10^4.3 s⁻¹. Even unreacted, the molecule stays bound for over a second.", "r²SCAN+rVV10": 0.9, "rev-vdW-DF2": 0.9, "optB88-vdW": 0.9}, {"member": "bare TiN(100)", "note": "PhSH → SPh* + H*, by S–H scission, on the face's metal atoms. In r²SCAN+rVV10 that rate is 10^4.3 s⁻¹.", "r²SCAN+rVV10": 0.9, "rev-vdW-DF2": 0.9, "optB88-vdW": 0.9}, {"member": "bare W(110)", "note": "PhSH → SPh* + H*, by S–H scission. A path with no barrier was found. In r²SCAN+rVV10 that rate is 10^4.3 s⁻¹. Even unreacted, the molecule stays bound for over a second.", "r²SCAN+rVV10": 0.9, "rev-vdW-DF2": 0.9, "optB88-vdW": 0.9}, {"member": "methylated amorphous SiO₂ (a model of SiOCH), with 2.8 Si–CH₃ and 1.4 OH per nm²", "note": "OH* + PhSH → SPh* + H₂O. In r²SCAN+rVV10 that rate is 10^-11.2 s⁻¹.", "r²SCAN+rVV10": 2.52, "rev-vdW-DF2": 2.48, "optB88-vdW": 2.41, "HSE06-D3(BJ)": 2.44, "ωB97M-V": 2.6}]}]}